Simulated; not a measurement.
{"formula": "Hf3RhAu2Al3", "space_group": "P-62m", "property": "plasma frequency and Fermi velocity", "method": {"name": "r²SCAN", "program": "The DFT code and BoltzTraP2 26.3.1", "known_error": "In our tests on 28 metals, its plasma frequencies missed the measured ones by 13% in the median and were mostly too high, most of all in the magnets Fe and FeSn, at 1.7 and 2.6 times the measured."}, "notes": ["BoltzTraP2 interpolated the bands from 126 irreducible k-points. The sums over the Fermi surface are at 300 K, without spin–orbit coupling. The plasma frequency is Drude's, unscreened. All electrons are taken to have one mean free path λ, which isn't calculated. Correlations that make electrons heavier are left out."], "structure": {"cell": {"a": 6.694, "c": 4.101}, "sites": [["Hf", "3f", 0.4109, 0, 0], ["Rh", "1a", 0, 0, 0], ["Au", "2d", "1/3", "2/3", 0.5], ["Al", "3g", 0.7602, 0, 0.5]], "relaxed_in": "r²SCAN", "starting_structure": "a calculated one from the Open Quantum Materials Database"}, "values": {"plasma_frequency_eV": 3.03, "rms_fermi_velocity_1e5_m_per_s": 4.15, "resistivity_times_mean_free_path_1e-16_ohm_m2": 24.8, "lowest_plasma_frequency_eV": 2.27, "highest_plasma_frequency_eV": 4.15, "resistivity_times_mean_free_path_along_best_axis_1e-16_ohm_m2": 12.4, "resistivity_times_mean_free_path_along_worst_axis_1e-16_ohm_m2": 49.6}, "ground_state": {"method": "r²SCAN", "program": "dft", "energy_above_hull_meV_per_atom": 0, "magnetic_order": "none"}, "notes_on_the_results": {"notes": ["The plasma frequency is 2.27 eV in the ab plane and 4.15 along c, with a root mean square of 3.03. On their own k-mesh, these sums have 0.36 states per eV and atom at the Fermi level.", "The resistivity times λ is 49.6 × 10⁻¹⁶ Ω m² in the ab plane and 12.4 along c, with a harmonic mean of 24.8."]}, "run_times": {"this_property": ["r²SCAN single point with band energies, 2 runs (9 atoms, 360 k-points): 25 s (bands at 48 k-points) and 35 s (bands at 126 k-points) on 4 vCPUs (AMD EPYC).", "r²SCAN single point with band energies (9 atoms, 360 k-points, bands at 320 k-points): 21 s on 16 vCPUs (AMD EPYC).", "BoltzTraP2, band interpolation and Boltzmann transport, 2 runs (9 atoms, 5 bands): 3 s (48 irreducible k-points) and 4 s (126 irreducible k-points) on 4 vCPUs (AMD EPYC).", "Together these used 10 vCPU-minutes."]}}